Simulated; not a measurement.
{"formula": "PaOS", "space_group": "P4/nmm", "property": "altermagnetism and spin splitting", "method": {"name": "r²SCAN", "program": "dft", "known_error": "Its classing of a given order agreed with a second analysis for all 137 antiferromagnets in our tests, so it is as sure as the calculated order and structure."}, "notes": ["In the calculated order, spins are opposed in half of the Pa–Pa pairs at 3.81 Å and in half at 3.88 Å. The real crystal's pattern can be another.", "The values leave out spin–orbit coupling.", "The remaining notes are on the crystal's structure and ground state.", "Few compounds of Pa have been made, so a missing competing phase is likelier than usual.", "A partly filled 5f shell has several states in r²SCAN, and a calculation can end in one that is up to 0.1 eV per atom above the lowest, with another gap and another ranking of the magnetic orders.", "The moments on protactinium are the spins alone, without the orbital moment, which opposes the spin and is usually as large or larger. The real moments on protactinium, and their order, may be quite different, or they may vanish.", "r²SCAN puts the filled 5f levels of protactinium too high and the empty ones too low, so the real gap may be much wider than r²SCAN's.", "The ground state's two gaps alone don't show whether spin–orbit coupling has inverted the bands.", "With spin–orbit coupling a gap in r²SCAN is usually too narrow, unless the bands are inverted, so it needn't be nearer the real one than the gap without.", "r²SCAN can choose the wrong magnetic order, or give one to a crystal that really has none."], "caution": "The crystal's structure or ground state is in some doubt; see the notes after the results.", "structure": {"origin_choice": 2, "cell": {"a": 3.815, "c": 6.809}, "sites": [["Pa", "2c", 0.25, 0.25, 0.2047], ["O", "2a", 0.75, 0.25, 0], ["S", "2c", 0.25, 0.25, 0.6384]], "relaxed_in": "r²SCAN", "starting_structure": "a calculated one from the Alexandria database"}, "values": {"is_altermagnet": false, "largest_spin_moment_within_a_sphere_μB": 0.6}, "ground_state": {"method": "r²SCAN", "program": "dft", "energy_above_hull_meV_per_atom": 0, "magnetic_order": "antiferromagnetic"}, "notes_on_the_results": {"notes": ["It isn't an altermagnet, since a translation takes one spin's atoms to the other's, which makes the two spins' bands the same at every k-point. None of the orders that were searched is one.", "The remaining notes are on the crystal's structure and ground state.", "In its magnetic order, a distortion strains the crystal by up to 0.7% and shifts atoms by up to 0.05 Å, which is averaged out in the structure that is given."]}}